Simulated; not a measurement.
{"material": "an amorphous solid of 24.0% Y₂O₃, 21.0% Al₂O₃, 55.0% SiO₂ by moles", "nominal_atomic_percent": {"Al": 10.77, "O": 62.82, "Si": 14.1, "Y": 12.31}, "how_its_cells_were_made": "The learned potential PET-MAD-S 1.6 cooled 6 melts of about 100 atoms (starting temperature 3700 to 4200 K) at 80 to 93 K/ps, with its pressure corrected to DFT's, to 45% of their starting temperature, and then to 300 K in a few ps. VASP, in r²SCAN+rVV10 without spin, then relaxed each glass's atoms and volume at 0 K. Springs kept the hot anions from pairing. So fast a quench leaves more disorder than a real glass has, and the composition may really crystallise or unmix.", "cell": "Number 3 of 6. One cell's values scatter about the glass's.", "atoms_in_the_cell": {"Al": 11, "O": 61, "Si": 14, "Y": 11}, "structure": {"method": "A learned potential's quench, last relaxed in r²SCAN+rVV10 by our DFT code.", "cubic_cell_side_angstrom": 10.761, "positions_angstrom": {"Al": [[0.24, 9.47, 8.79], [2.88, 10.04, 8.85], [9.58, 3.73, 10.03], [2.19, 7.02, 8.19], [7.37, 1.27, 6.63], [6.89, 5.48, 3.95], [4.56, 8.5, 5.05], [9.66, 1.56, 2.8], [0.98, 8.0, 2.72], [6.65, 5.2, 10.43], [0.06, 7.37, 10.72]], "O": [[0.71, 2.86, 6.36], [6.42, 1.05, 3.27], [0.86, 6.48, 9.41], [3.5, 4.65, 3.75], [3.72, 6.4, 8.61], [8.91, 2.27, 6.25], [1.5, 6.51, 3.48], [7.83, 3.85, 10.32], [0.58, 9.11, 5.47], [1.2, 10.59, 9.72], [5.38, 9.67, 3.96], [6.14, 5.74, 1.3], [5.72, 8.3, 6.33], [10.23, 4.45, 8.59], [4.27, 10.71, 1.87], [7.11, 8.91, 8.3], [7.74, 1.35, 8.4], [5.36, 4.51, 7.79], [1.16, 6.14, 7.01], [1.59, 0.71, 4.97], [10.06, 7.81, 3.18], [0.05, 3.82, 0.51], [3.86, 3.38, 5.95], [9.93, 8.52, 9.76], [2.86, 0.84, 7.98], [2.06, 3.36, 2.25], [1.9, 9.44, 3.23], [3.94, 1.36, 4.01], [3.32, 9.69, 5.55], [8.02, 10.65, 5.75], [10.03, 10.66, 7.9], [2.12, 2.05, 0.07], [4.92, 4.6, 10.24], [10.33, 2.58, 4.13], [3.59, 7.12, 4.82], [9.53, 6.82, 7.57], [9.42, 10.76, 3.5], [8.26, 7.63, 5.35], [6.41, 3.84, 3.38], [6.29, 5.17, 5.61], [10.02, 2.09, 9.43], [5.69, 2.54, 1.31], [4.38, 9.3, 8.32], [3.8, 6.51, 2.14], [2.83, 3.92, 8.74], [9.76, 4.82, 5.56], [7.89, 8.2, 1.88], [6.09, 10.43, 10.69], [9.63, 6.5, 0.87], [8.22, 2.22, 1.96], [7.18, 6.56, 9.52], [1.75, 8.72, 8.19], [5.32, 8.32, 1.08], [6.15, 2.49, 6.19], [8.41, 5.8, 3.16], [0.29, 1.45, 1.73], [8.68, 0.08, 10.34], [3.42, 9.77, 10.57], [5.87, 0.17, 7.01], [1.09, 8.31, 1.01], [5.96, 7.01, 3.52]], "Si": [[4.8, 9.79, 0.61], [10.04, 3.27, 5.65], [4.94, 0.34, 3.31], [9.17, 0.79, 8.97], [1.09, 2.76, 1.1], [5.39, 3.92, 6.26], [6.74, 2.51, 2.58], [3.09, 6.19, 3.64], [5.77, 9.41, 7.57], [8.95, 7.0, 2.25], [4.11, 4.85, 8.82], [10.71, 5.88, 8.11], [1.87, 9.88, 4.83], [5.4, 6.99, 2.0]], "Y": [[10.13, 0.39, 5.58], [4.11, 1.13, 6.29], [4.14, 4.09, 1.62], [2.15, 2.91, 4.46], [7.76, 8.64, 10.37], [7.76, 9.31, 4.07], [10.29, 6.92, 5.33], [7.32, 6.85, 7.22], [1.75, 10.58, 1.03], [7.06, 1.64, 10.55], [1.45, 2.34, 8.63]]}}, "density": {"method": "The volume that VASP's r²SCAN+rVV10 gave after the learned potential's quench.", "known_error": "It was 4% from the measured density (root mean square) in 45 oxide glasses and dense films.", "g_per_cm3": 3.52}, "thermal_conductivity": {"method": "Calculated by the harmonic theory of Allen and Feldman, in r²SCAN+rVV10 without spin, by our plane-wave PAW DFT code. That relaxed the cell's atoms again at its volume, to 0.003 eV/Å, and found its force constants by perturbation theory, at 500 eV and Γ. They were interpolated to 4×4×4 wavevectors, with the long-ranged forces of the Born charges. A mode's diffusivity sums its couplings to the others by the heat flux, and we gave that sum's delta function a Gaussian's standard deviation of 1.4 meV, which is four spacings of the lower half of the modes. The modes have Bose–Einstein statistics, and the structure is frozen at every temperature. Anharmonicity, the long free paths of sound waves, any electrons' heat and a film's interfaces are left out.", "known_error": "It usually reads low, and it failed its check on films. For about 55 bulk oxide glasses at room temperature, it gave a median 0.8 of the measured value, and 0.65 to 1.1 for eight in ten. About a quarter of those were measured as diffusivities, which we multiplied by our own heat capacities. For 19 oxide and nitride films the median was 0.8 too, but that range was 0.5 to 1.6, and it predicted the changes between one laboratory's films no better than assuming none. In–Zn and In–Ga–Zn oxides read 0.45 to 0.75, and no oxide of Hf or Zr could be checked. Other temperatures are nearly unchecked, and the cold values can be much lower still, as Si₃N₄'s was at 100 K.", "at_300_k_w_per_m_k": 0.871, "along_x_y_and_z_at_300_k_w_per_m_k": [0.912, 0.869, 0.831], "by_temperature_w_per_m_k": {"100 K": 0.445, "150 K": 0.613, "200 K": 0.729, "250 K": 0.811, "300 K": 0.871, "400 K": 0.95, "500 K": 0.997, "600 K": 1.03}}, "dielectric_response": {"method": "Perturbation theory in r²SCAN+rVV10 by our DFT code, on a shifted 2×2×2 mesh, with the ions' part from the harmonic modes at Γ. One soft mode can dominate that part in a cell.", "known_error": "These weren't themselves checked against measurements. In 356 oxide cells both constants were a median 2% above those of a method in VASP, whose static constant erred by about 25% against measured oxides. That one was 1.6 to 1.8 times too high for five of nine films with much La or Zr, and only 0.4 to 0.6 of the four highest measured constants, those of Nb₂O₅, SrTa₂O₆, LaLuO₃ and a bismuth borate.", "electronic_dielectric_constant": 2.89, "static_dielectric_constant": 9.77, "mean_born_charges_e": {"Al": 2.79, "O": -1.88, "Si": 3.12, "Y": 3.64}}, "run_times": ["r²SCAN+rVV10 relaxation, perturbation theory with a field and Allen–Feldman sums in our DFT code (97 atoms): 417 s on 16 vCPUs (AMD EPYC)."]}